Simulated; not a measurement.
{"formula": "VTeS", "space_group": "C2/m", "property": "one free layer's structure and bands, and the energy to peel it off the crystal", "method": {"name": "r²SCAN+rVV10", "program": "dft", "known_error": "Layers with moments or a Hubbard U are all but untested against measurement, and in our tests of r²SCAN+rVV10 on others its exfoliation energies lay within the wide scatter of measurements for three crystals and 35% under the one measurement for a fourth, and of gapless layers only graphene has been compared, whose work function it put 0.3 eV too low."}, "notes": ["The layer's values leave out spin–orbit coupling.", "The free layer keeps the order of spins that it has within the crystal, though the crystal as a whole is antiferromagnetic, and no other was tried.", "r²SCAN can give a metal moments that the real one lacks, so the layer's may be false, and so may the bands that it has with them.", "The shortest contact between the crystal's layers is Te–Te.", "The layer was relaxed with about 14 Å of vacuum between its images, keeping its symmetry, and wasn't tested for distortions or unstable vibrations. Its cell is converged to about 0.3% by its stress, with any steps made between relaxations in fixed cells.", "The space group and the ground state are the bulk crystal's, as are the sizes of the errors in the later notes, though their warnings about the method hold for the layer too.", "The remaining notes are on the crystal's structure and ground state.", "Without a U, r²SCAN+rVV10 can turn an insulating sulfide or selenide with moments into a metal, as r²SCAN did GaV₄S₈ in our tests, though most such metals had no gap in HSE06 either.", "r²SCAN+rVV10 can give a metal moments that are too large, or that the real one lacks, and can choose the wrong order."], "caution": "The crystal's structure or ground state is in some doubt; see the notes after the results.", "values": {"exfoliation_energy_meV_per_Å2": 21.8, "exfoliation_energy_meV_per_atom": 77, "layer_band_gap_eV": 0.0, "layer_states_at_fermi_level_per_eV_per_atom": 0.4, "layer_work_function_eV": 5.26, "layer_magnetic_order": "ferromagnetic", "layer_net_moment_μB_per_formula_unit": 1.42, "layer_thickness_between_outermost_nuclei_Å": 3.27, "layer_strain_when_freed_percent": {"least": -1.7, "greatest": -0.6}, "layer_spacing_in_the_crystal_Å": 6.16, "shortest_contact_between_layers_Å": 3.69}, "structure": {"free_layer": {"layer_group_in_its_standard_setting": "p2_1/m11", "cell": {"a": 3.248, "b": 6.356, "gamma": 90.0}, "columns": ["element", "x", "y", "height_Å", "moment_within_its_sphere_μB"], "atoms": [["V", 0.25, 0.7001, -0.084, 1.35], ["V", 0.75, 0.2999, 0.084, 1.35], ["Te", 0.25, 0.0673, -1.635, -0.12], ["Te", 0.75, 0.9327, 1.635, -0.12], ["S", 0.75, 0.5708, -1.505, -0.08], ["S", 0.25, 0.4292, 1.505, -0.08]], "relaxed_in": "r²SCAN+rVV10"}, "bulk_crystal": {"cell": {"a": 13.673, "b": 3.306, "c": 6.395, "beta": 115.67}, "sites": [["V", "4i", 0.2454, 0, 0.1932], ["Te", "4i", 0.123, 0, 0.4496], ["S", "4i", 0.3709, 0, 0.0377]], "relaxed_in": "r²SCAN+rVV10", "starting_structure": "a calculated one from the Alexandria database"}}, "ground_state": {"method": "r²SCAN+rVV10", "program": "dft", "energy_above_hull_meV_per_atom": 105, "magnetic_order": "antiferromagnetic", "kind_of_order_is_decided_in_this_method": false}, "notes_on_the_results": {"notes": ["The remaining notes are on the crystal's structure and ground state.", "The magnetic order is undecided, since the lowest states are too close to rank with confidence."]}, "run_times": {"this_property": ["r²SCAN+rVV10 single point, 7 runs (12 atoms, 918 k-points, spin-polarised): 4 to 8 s each on one H100 GPU, summing to 48 s.", "r²SCAN+rVV10 single point (6 atoms, 153 k-points, spin-polarised, cell with vacuum): 57 s on 4 vCPUs (Intel Xeon 6975P-C).", "r²SCAN+rVV10 single point, 4 runs (spin-polarised): from 16 s (6 atoms, 153 k-points, cell with vacuum) to 2.5 min (12 atoms, 918 k-points) on 16 vCPUs, summing to 5.6 min.", "r²SCAN+rVV10 relaxation in a fixed cell, 4 runs (6 atoms, 153 k-points, spin-polarised, cell with vacuum): from 29 s to 80 s (both of those: 4 steps) on 4 vCPUs, summing to 3.1 min.", "r²SCAN+rVV10 single point with band energies (6 atoms, 153 k-points, bands at 187 k-points, spin-polarised, cell with vacuum): 21 s on 16 vCPUs (AMD EPYC).", "Together these used 1.9 vCPU-hours and 48 s of an H100."]}}